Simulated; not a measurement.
{"series": "Ag through openings in monolayer 1H-MoS₂", "what_changes": "the opening", "about": "These values are gathered from the members' own records, and the series may have further members that aren't given here. A pair of members is compared in the methods that have both. The methods disagree on it if two put it in opposite orders, each by more than any stated margin, and it's otherwise too close to tell if one is within that margin. Signs are counted likewise. A percentage is null where the mean size is within the margin. Agreement between methods doesn't show that they're right.", "quantities": [{"quantity": "the barrier for one neutral atom to pass through, from where it lands on the upper face (0 where it falls into the opening; a low one can hide a deep trap, as it leaves out the energy to get away), in eV", "methods_and_checks": ["Plane-wave PAW DFT in our DFT code, on a neutral, free-standing sheet. r²SCAN+rVV10 (in TaS₂ and NbS₂, rev-vdW-DF2) relaxed the minima and paths, which the learned potential PET-MAD-S 1.6 proposed, and the other functionals are single points at its structures. The barriers are unchecked, as we found no measured one for a metal's passage through a known opening. Against related measurements, mostly on supported sheets or bulk crystals, r²SCAN+rVV10 missed two of our marks. Taking a top under the free atom's energy plus 0.3 eV as passable, it gave 4 of 5 reported outcomes (3 of them inferred with DFT's help), but not the only one that was blocked, Au at bilayer silica. For K on graphene it gave a binding 46% (0.46 eV) stronger, and a height just over 7% lower, than those on graphite, against marks of 25% and 7%. It met our marks on 6 bond lengths in graphene's holes (1.2% off on average; 4 are EXAFS fits of N-doped carbon powders) and on adatoms' sites and magnetism (5 of 6 right, but not Co's site). The search can miss a lower path or minimum. A second one, with other random starts and twice the effort, moved 5 of 58 random cases' barriers by over 0.1 eV: one down by 0.4 eV (53%), and four up by 8 to 14%. Another learned potential led DFT to a barrier over 0.1 eV lower in 2 of 27 (by 4 to 5%), and to such a deeper minimum in 1 of 28 (by 7% of its binding). Cells about twice as large moved 10 barriers by 0.05 eV on average (1.5% of their mean, but 45% of the smallest), and their binding energies by up to 7%, though the cases that depend most on the k-mesh weren't among them. In 4 cases VASP, on the same structures, differed by up to 0.02 eV in the barrier (at most 8%) and up to 0.13 eV in the binding energy (29% of that one)."], "members": [{"member": "Nb in place of one Mo", "r²SCAN+rVV10": 7.1, "HSE06+rVV10": 7.06, "rev-vdW-DF2": 6.89, "RPBE": 7.44}, {"member": "O in place of both S atoms of one column", "r²SCAN+rVV10": 5.94, "HSE06+rVV10": 5.53, "rev-vdW-DF2": 5.96, "RPBE": 6.53}, {"member": "O in place of one S of the upper face", "r²SCAN+rVV10": 6.15, "HSE06+rVV10": 5.78, "rev-vdW-DF2": 6.18, "RPBE": 6.71}, {"member": "Re in place of one Mo", "r²SCAN+rVV10": 5.3, "HSE06+rVV10": 4.96, "rev-vdW-DF2": 5.43, "RPBE": 6.01}, {"member": "a 21.8° tilt boundary of pentagons and heptagons, with Mo–Mo bonds", "r²SCAN+rVV10": 2.76, "HSE06+rVV10": 2.74, "rev-vdW-DF2": 2.64, "RPBE": 3.07}, {"member": "a 21.8° tilt boundary of pentagons and heptagons, with S–S bonds", "note": "In r²SCAN+rVV10 the cell's moment is 3 μB at the upper landing and 1 at the top, so the barrier assumes that the spin changes freely on the way. The highest band stopped early, with forces of up to 0.01 eV/Å, though its top had settled.", "r²SCAN+rVV10": 1.09, "HSE06+rVV10": 1.24, "rev-vdW-DF2": 0.86, "RPBE": 1.44}, {"member": "no defect", "r²SCAN+rVV10": 6.35, "HSE06+rVV10": 6.03, "rev-vdW-DF2": 6.41, "RPBE": 7.0}, {"member": "one Mo vacancy", "note": "In r²SCAN+rVV10 the opening holds the atom 2.9 eV more tightly than the perfect sheet does, so getting away costs more than passing.", "r²SCAN+rVV10": 0.03, "HSE06+rVV10": 0.02, "rev-vdW-DF2": 0.03, "RPBE": 0.03}, {"member": "one S vacancy in the upper face", "r²SCAN+rVV10": 6.21, "HSE06+rVV10": 6.0, "rev-vdW-DF2": 6.09, "RPBE": 6.4}, {"member": "two S vacancies, one in each face and as close as they can be", "r²SCAN+rVV10": 4.27, "HSE06+rVV10": 4.0, "rev-vdW-DF2": 4.21, "RPBE": 4.63}, {"member": "two neighbouring S vacancies in the upper face", "r²SCAN+rVV10": 5.29, "HSE06+rVV10": 5.43, "rev-vdW-DF2": 5.19, "RPBE": 5.48}, {"member": "a vacancy of one Mo and three of its S neighbours (cut from the upper face)", "note": "In r²SCAN+rVV10 the opening holds the atom 1.7 eV more tightly than the perfect sheet does, so getting away costs more than passing.", "r²SCAN+rVV10": 0.36, "HSE06+rVV10": 0.33, "rev-vdW-DF2": 0.37, "RPBE": 0.44}, {"member": "two neighbouring empty S columns", "r²SCAN+rVV10": 2.89, "HSE06+rVV10": 2.74, "rev-vdW-DF2": 3.02, "RPBE": 3.34}, {"member": "three empty S columns about one ring", "note": "In r²SCAN+rVV10 the cell's moment is 1 μB at the upper landing and 3 at the top, so the barrier assumes that the spin changes freely on the way.", "r²SCAN+rVV10": 2.42, "HSE06+rVV10": 1.96, "rev-vdW-DF2": 2.45, "RPBE": 2.99}, {"member": "a vacancy of one Mo and all its six S neighbours", "note": "From above the atom relaxes as far as it does from below, so no barrier was found on the way in. What holds it back is the depth of its minimum. In r²SCAN+rVV10 the opening holds the atom 3.8 eV more tightly than the perfect sheet does, so getting away costs more than passing. ", "r²SCAN+rVV10": 0.0}], "agreement": {"margin": 0.1, "all methods": {"on_each_member's_sign": {"agree": 13, "disagree": 0, "too_close_to_tell": 1}, "on_each_pair's_order": {"agree": 84, "too_close_to_tell": 4}}, "HSE06+rVV10 against r²SCAN+rVV10": {"on_each_member's_sign": {"agree": 13, "disagree": 0, "too_close_to_tell": 1}, "on_each_pair's_order": {"agree": 86, "disagree": 0, "too_close_to_tell": 5}, "mean_difference": -0.167, "mean_absolute_difference_as_percent_of_the_mean_size": 5.2, "mean_absolute_difference_in_changes_between_members_as_percent_of_their_mean_size": 8.5}, "rev-vdW-DF2 against r²SCAN+rVV10": {"on_each_member's_sign": {"agree": 13, "disagree": 0, "too_close_to_tell": 1}, "on_each_pair's_order": {"agree": 89, "disagree": 0, "too_close_to_tell": 2}, "mean_difference": -0.0307, "mean_absolute_difference_as_percent_of_the_mean_size": 2.2, "mean_absolute_difference_in_changes_between_members_as_percent_of_their_mean_size": 4.7}, "RPBE against r²SCAN+rVV10": {"on_each_member's_sign": {"agree": 13, "disagree": 0, "too_close_to_tell": 1}, "on_each_pair's_order": {"agree": 87, "disagree": 1}, "mean_difference": 0.382, "mean_absolute_difference_as_percent_of_the_mean_size": 9.5, "mean_absolute_difference_in_changes_between_members_as_percent_of_their_mean_size": 9.2}}}, {"quantity": "the atom's binding energy in the deepest minimum that was found at the opening with the sheet's atoms in their places, from the free atom (positive where it binds), in eV", "methods_and_checks": ["Plane-wave PAW DFT in our DFT code, on a neutral, free-standing sheet. r²SCAN+rVV10 (in TaS₂ and NbS₂, rev-vdW-DF2) relaxed the minima and paths, which the learned potential PET-MAD-S 1.6 proposed, and the other functionals are single points at its structures. The barriers are unchecked, as we found no measured one for a metal's passage through a known opening. Against related measurements, mostly on supported sheets or bulk crystals, r²SCAN+rVV10 missed two of our marks. Taking a top under the free atom's energy plus 0.3 eV as passable, it gave 4 of 5 reported outcomes (3 of them inferred with DFT's help), but not the only one that was blocked, Au at bilayer silica. For K on graphene it gave a binding 46% (0.46 eV) stronger, and a height just over 7% lower, than those on graphite, against marks of 25% and 7%. It met our marks on 6 bond lengths in graphene's holes (1.2% off on average; 4 are EXAFS fits of N-doped carbon powders) and on adatoms' sites and magnetism (5 of 6 right, but not Co's site). The search can miss a lower path or minimum. A second one, with other random starts and twice the effort, moved 5 of 58 random cases' barriers by over 0.1 eV: one down by 0.4 eV (53%), and four up by 8 to 14%. Another learned potential led DFT to a barrier over 0.1 eV lower in 2 of 27 (by 4 to 5%), and to such a deeper minimum in 1 of 28 (by 7% of its binding). Cells about twice as large moved 10 barriers by 0.05 eV on average (1.5% of their mean, but 45% of the smallest), and their binding energies by up to 7%, though the cases that depend most on the k-mesh weren't among them. In 4 cases VASP, on the same structures, differed by up to 0.02 eV in the barrier (at most 8%) and up to 0.13 eV in the binding energy (29% of that one)."], "members": [{"member": "Nb in place of one Mo", "r²SCAN+rVV10": 2.34, "HSE06+rVV10": 2.44, "rev-vdW-DF2": 1.99, "RPBE": 1.39}, {"member": "O in place of both S atoms of one column", "r²SCAN+rVV10": 0.89, "HSE06+rVV10": 0.72, "rev-vdW-DF2": 0.7, "RPBE": 0.09}, {"member": "O in place of one S of the upper face", "r²SCAN+rVV10": 0.93, "HSE06+rVV10": 0.76, "rev-vdW-DF2": 0.73, "RPBE": 0.11}, {"member": "Re in place of one Mo", "r²SCAN+rVV10": 0.97, "HSE06+rVV10": 0.83, "rev-vdW-DF2": 0.92, "RPBE": 0.35}, {"member": "a 21.8° tilt boundary of pentagons and heptagons, with Mo–Mo bonds", "r²SCAN+rVV10": 2.49, "HSE06+rVV10": 2.53, "rev-vdW-DF2": 2.08, "RPBE": 1.33}, {"member": "a 21.8° tilt boundary of pentagons and heptagons, with S–S bonds", "note": "The highest band stopped early, with forces of up to 0.01 eV/Å, though its top had settled.", "r²SCAN+rVV10": 1.63, "HSE06+rVV10": 1.7, "rev-vdW-DF2": 1.14, "RPBE": 0.49}, {"member": "no defect", "r²SCAN+rVV10": 0.87, "HSE06+rVV10": 0.72, "rev-vdW-DF2": 0.71, "RPBE": 0.16}, {"member": "one Mo vacancy", "r²SCAN+rVV10": 3.72, "HSE06+rVV10": 3.89, "rev-vdW-DF2": 3.15, "RPBE": 2.17}, {"member": "one S vacancy in the upper face", "r²SCAN+rVV10": 2.66, "HSE06+rVV10": 2.7, "rev-vdW-DF2": 2.26, "RPBE": 1.47}, {"member": "two S vacancies, one in each face and as close as they can be", "r²SCAN+rVV10": 2.54, "HSE06+rVV10": 2.6, "rev-vdW-DF2": 2.13, "RPBE": 1.37}, {"member": "two neighbouring S vacancies in the upper face", "r²SCAN+rVV10": 2.69, "HSE06+rVV10": 2.7, "rev-vdW-DF2": 2.35, "RPBE": 1.57}, {"member": "a vacancy of one Mo and three of its S neighbours (cut from the upper face)", "r²SCAN+rVV10": 2.58, "HSE06+rVV10": 2.48, "rev-vdW-DF2": 2.25, "RPBE": 1.48}, {"member": "two neighbouring empty S columns", "note": "In r²SCAN+rVV10 a minimum with an atom of the sheet out of its place lies 0.23 eV deeper.", "r²SCAN+rVV10": 2.89, "HSE06+rVV10": 2.99, "rev-vdW-DF2": 2.49, "RPBE": 1.73}, {"member": "three empty S columns about one ring", "r²SCAN+rVV10": 3.34, "HSE06+rVV10": 3.16, "rev-vdW-DF2": 3.18, "RPBE": 2.41}, {"member": "a vacancy of one Mo and all its six S neighbours", "r²SCAN+rVV10": 4.69, "HSE06+rVV10": 4.43, "rev-vdW-DF2": 4.41, "RPBE": 3.65}], "agreement": {"margin": 0.1, "all methods": {"on_each_member's_sign": {"agree": 14, "disagree": 0, "too_close_to_tell": 1}, "on_each_pair's_order": {"agree": 86, "disagree": 2, "too_close_to_tell": 17}}, "HSE06+rVV10 against r²SCAN+rVV10": {"on_each_member's_sign": {"agree": 15, "disagree": 0}, "on_each_pair's_order": {"agree": 90, "disagree": 0, "too_close_to_tell": 15}, "mean_difference": -0.0387, "mean_absolute_difference_as_percent_of_the_mean_size": 5.0, "mean_absolute_difference_in_changes_between_members_as_percent_of_their_mean_size": 12.1}, "rev-vdW-DF2 against r²SCAN+rVV10": {"on_each_member's_sign": {"agree": 15, "disagree": 0}, "on_each_pair's_order": {"agree": 91, "disagree": 0, "too_close_to_tell": 14}, "mean_difference": -0.316, "mean_absolute_difference_as_percent_of_the_mean_size": 13.5, "mean_absolute_difference_in_changes_between_members_as_percent_of_their_mean_size": 12.8}, "RPBE against r²SCAN+rVV10": {"on_each_member's_sign": {"agree": 14, "disagree": 0, "too_close_to_tell": 1}, "on_each_pair's_order": {"agree": 87, "disagree": 1, "too_close_to_tell": 17}, "mean_difference": -1.03, "mean_absolute_difference_as_percent_of_the_mean_size": 43.9, "mean_absolute_difference_in_changes_between_members_as_percent_of_their_mean_size": 20.4}}}]}